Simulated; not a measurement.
{"formula": "Fr2EuAgBr6", "space_group": "Fm-3m", "property": "magnetic ground state among collinear orders", "method": {"name": "r²SCAN+rVV10", "program": "dft", "known_error": "On compounds whose moments are Eu's in our tests, it told rightly whether a magnet has a net moment or is an antiferromagnet in 40 of 65, gave a net moment to 25 of the 51 antiferromagnets, and gave moments to all 6 that have no magnetic order."}, "notes": ["The moments are spins alone, and a site's is that within a sphere whose radius is about 0.4 of its atom's shortest bond.", "The values with spin–orbit coupling rest on a further run, with no atom moved and the spins started along c. All the others leave it out.", "The polarisation is averaged over about 0.1 eV.", "Nearly all the compounds of Fr from which the hull is built are copies of like elements' compounds, so a missing competing phase is likelier than usual.", "r²SCAN can make the volume of a compound of divalent Eu 5% too small. It also binds trivalent Eu too weakly, by about 0.6 eV for each Eu atom beyond its usual error, in our test against measurement."], "caution": "Some of these results are doubtful; see the notes after them.", "structure": {"cell": {"a": 11.256}, "sites": [["Fr", "8c", 0.25, 0.25, 0.25], ["Ag", "4a", 0, 0, 0], ["Eu", "4b", 0.5, 0.5, 0.5], ["Br", "24e", 0.2469, 0, 0]], "relaxed_in": "r²SCAN+rVV10", "starting_structure": "a guess, made by putting other elements into another crystal's structure, with its cell estimated from like compounds, by learned potentials and a fit to DFT's volumes"}, "values": {"magnetic_order": "ferromagnetic", "kind_of_order_is_decided_in_this_method": true, "net_moment_μB_per_formula_unit": 6.0, "magnetisation_T": 0.2, "site_moments_μB": {"Ag": -0.12, "Eu": 6.37, "Br": -0.05}, "spin_polarisation_at_fermi_level_percent": 99, "whole_band_gap_of_the_insulating_spin_eV": 4.07, "with_spin_orbit": {"sizes_of_spin_moments_μB": {"Eu": 6.33}, "net_spin_moment_μB_per_formula_unit": 5.99}, "without_it_on_the_same_k_points": {"sizes_of_spin_moments_μB": {"Eu": 6.37}, "net_spin_moment_μB_per_formula_unit": 6.0}, "list_of_orders_from_another_structure_or_filling": [{"order": "parallel spins", "energy_meV_per_magnetic_atom": 0}, {"order": "spins opposed in 1/3 of the Eu–Eu pairs at 7.94 Å", "energy_meV_per_magnetic_atom": 11.2}, {"order": "spins opposed in all of the Eu–Eu pairs at 7.94 Å", "energy_meV_per_magnetic_atom": 12.7}]}, "ground_state": {"method": "r²SCAN+rVV10", "program": "dft", "energy_above_hull_meV_per_atom": 0}, "notes_on_the_results": {"notes": ["By their coarse meshes of k-points, the list's energies can be several meV off.", "The runs in the list of orders had another structure, spin state or filling of the orbitals than the ground state, so their energies don't measure the coupling of its spins.", "Its Eu has a moment of about 6 μB, which marks it as trivalent, or nearly so. The real trivalent ion has no moment in its ground state, since its orbital moment, which is left out here, cancels its spin. r²SCAN+rVV10 also puts its one empty majority-spin 4f level at or just above the Fermi level, which closes any real gap or makes it far too narrow.", "This is the lowest state found from 11 collinear starts. The list's distances and energies, per Eu, are from rougher runs with fewer k-points, on one structure close to the final one. With the two compared states relaxed and with the full k-points, the best other state (spins opposed in half of the pairs at 7.94 Å) lies 4.3 meV per Eu higher.", "Parallel spins gain 32 meV per Eu on leaving the crystal's symmetry, under which the electrons share a degenerate level's orbitals equally. That comes from filling some of those orbitals rather than others, together with the distortion, and mostly from the filling if the atoms hardly move.", "A distortion to a lower symmetry strains the crystal by up to 0.6% and shifts atoms by up to 0.02 Å, which is averaged out in the structure that is given.", "It is a half-metal, with its gap in the minority spin. r²SCAN puts europium's filled 4f states too high, which often closes a gap, and then makes its magnetic order and spin polarisation unreliable. In that functional the crystal's electrons nearly fill whole bands, so the real one may well be a semiconductor.", "r²SCAN+rVV10 can choose the wrong magnetic order in a metal."]}}